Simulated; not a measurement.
{"formula": "SrIrZn2", "space_group": "R3m", "property": "Mössbauer parameters", "of": {"nucleus": "193Ir"}, "method": {"name": "r²SCAN", "program": "dft", "known_error": "These runs use's own PAW data, which differ from the ground state's."}, "notes": ["Spin–orbit coupling is left out, which can move the gradients at and beside Ir. In our tests it moved some heavy elements' by next to nothing, and Bi's in Bi₂Se₃ by over half."], "values": {"sites": {"Ir": {"isomer_shift_mm_per_s": 0.78, "quadrupole_splitting_mm_per_s": 2.85, "Vzz_1e21_V_per_m2": 18.5, "asymmetry": 0, "Vzz_axis": "along c"}}}, "structure": {"cell": {"a": 4.355, "c": 16.134}, "sites": [["Sr", "3a", 0, 0, 0], ["Ir", "3a", 0, 0, 0.1901], ["Zn", "3a", 0, 0, 0.5215], ["Zn", "3a", 0, 0, 0.8128]], "relaxed_in": "r²SCAN", "starting_structure": "a calculated one from the Alexandria database"}, "ground_state": {"method": "r²SCAN", "program": "dft", "energy_above_hull_meV_per_atom": 30, "magnetic_order": "none"}, "notes_on_the_results": {"notes": ["The parameters are for atoms at rest. Velocities are for the γ ray of 73 keV. The splitting has the sign of eQVzz, for the ground level's tabulated quadrupole moment Q of +751 mb (Stone, IAEA, INDC(NDS)-0833, 2021).", "By Löwdin's projections in the DFT code, Ir's d orbitals hold 8.58 electrons, and dxy + dx²−y² − (dxz + dyz)/2 − dz² is −0.10, with z along the axis of Vzz. These counts move charge from anions to cations, so they compare only between sites with like neighbours, and to about 0.03 electron. A positive imbalance makes Vzz more positive, but uneven p orbitals, which aren't counted, often outweigh it.", "The isomer shift is against Ir metal, from the density at the nucleus by a straight line that is fitted to the measured shifts of 7 sites. So few sites make the known error itself unsure, and five of them are complex ions, which we calculated in salts of our own choice."]}, "run_times": {"this_property": ["r²SCAN single point with electric field gradients (4 atoms, 12,544 k-points): 4.3 min on 4 vCPUs (Intel Xeon).", "r²SCAN single point with electric field gradients on a coarser k-mesh as a check (4 atoms, 5,324 k-points): 90 s on 4 vCPUs (Intel Xeon).", "r²SCAN single point (4 atoms, 2,560 k-points): 23 s on 4 vCPUs (Intel Xeon).", "Together these used 25 vCPU-minutes."]}}